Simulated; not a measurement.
{"formula": "BaTiO3", "space_group": "P4mm", "property": "point defect", "of": {"defect": "Nb on Ti's site"}, "method": {"name": "DD-RSH-CAM supercell at one k-point, with the atoms relaxed from where r²SCAN left them after a search in PBEsol, and corrected for its size, with r²SCAN's changes of energy in a larger supercell of 130 atoms", "program": "VASP 6.6.1, with our DFT code for the band gap and the permittivities, and pydefect 0.10.1 for the correction", "known_error": "Seventeen donors' levels were 0.19 eV from measured ones on average, but the six deeper than 0.1 eV were 0.4 off and the worst 1.7; those tests had no larger supercell and no relaxation in the hybrid."}, "notes": ["Only the nearest neighbours are listed, so longer bonds may be left out.", "The remaining notes are on the crystal's structure and ground state.", "The gap in r²SCAN is typically 20 to 30% too narrow, by our tests."], "caution": "Some of these results are doubtful; see the notes after them.", "values": {"host_band_gap_eV": 4.34, "stable_charges": [1, 0], "further_charges_may_be_stable": true, "transition_levels": [{"charges": "+1/0", "above_valence_band_eV": 3.87, "below_conduction_band_eV": 0.47}], "capture_of_a_carrier": {"charge_before": 0, "captures": "hole", "zero_phonon_line_eV": 3.87, "relaxation_energy_eV": 1.03, "mean_phonon_energy_meV": 87, "huang_rhys_factor": 11.8, "classical_barrier_to_nonradiative_capture_eV": 1.96, "emission_peak_if_radiative_eV": 2.84, "emission_width_at_300_K_eV": 0.73}}, "structure": {"cell": {"a": 3.972, "c": 4.113}, "sites": [["Ba", "1a", 0, 0, 0], ["Ti", "1b", 0.5, 0.5, 0.4819], ["O", "1b", 0.5, 0.5, 0.0391], ["O", "2c", 0.5, 0, 0.5222]], "relaxed_in": "r²SCAN", "starting_structure": "a measured one from the Crystallography Open Database"}, "ground_state": {"method": "r²SCAN", "program": "our DFT code", "energy_above_hull_meV_per_atom": 0, "magnetic_order": "none"}, "notes_on_the_results": {"notes": ["By its imaginary polar vibration the perfect crystal would distort at 0 K, and these numbers are for the undistorted form.", "Charges from +1 to −1 were calculated, in a supercell of 60 atoms whose images lie 9.8 Å apart. There, at one mean-value k-point, away from Γ, VASP relaxed nine defect structures with PBEsol, and then, with r²SCAN, the best at each charge that the defect held. A relaxation stops, often at its first step in the second functional, once it is predicted to gain under 4 meV more in the first or 8 meV in the second, and that gain is counted. One that runs out of steps may have up to 50 meV left. The size correction (after Kumagai and Oba) uses a static permittivity taken as 21 to over 200 by axis. In our DFT code's perturbation theory with r²SCAN a polar vibration is imaginary, at 129i cm⁻¹, so the crystal has no static permittivity of its own, and that vibration is taken as real and very soft.", "VASP then relaxed the perfect cell and two of the defect's structures in DD-RSH-CAM, on the same lattice. The perfect cell's atoms moved by up to 0.03 Å, which gained 0.13 eV, and the defect's structures were given the same moves beforehand. The valence-band top is the perfect cell's highest level, moved by r²SCAN's step from its k-point to the true top. The gap of 4.34 eV is DD-RSH-CAM's by our DFT code on r²SCAN's structure, plus the 0.06 eV by which relaxing widened it at the cell's k-point. DD-RSH-CAM's share of exact exchange falls from 100% at short range to 18% at long range, which is the inverse of the crystal's electronic permittivity, and is half way between at 0.3 Å. Where a band edge is made of d levels whose shell isn't full, DD-RSH-CAM's gap can be far too wide: by 1 to 3 eV in the monoxides from MnO to NiO (Liu et al., 2020, J. Phys.: Condens. Matter 32, 015502). In our tests it is 0.7 eV too wide in TiO₂, whose shell is empty, and in LiCoO₂, whose cobalt has no moment, it is 6.5 eV where HSE06 gives 4.2.", "With r²SCAN, VASP also relaxed the states that are stable or nearly so in a larger supercell, of 130 atoms whose images lie 12.6 Å apart, and corrected them likewise. That changed their energies by +0.01 eV at +1. DD-RSH-CAM wasn't run in that cell, and its energies at those charges are given the same changes.", "As the Fermi level rises through the gap, the defect's charge goes from +1 to 0. (+1/0) lies 3.87 eV above the valence-band top and 0.47 eV below the conduction-band bottom. No negative state was found to be stable in the gap.", "Counting from the valence-band top, the study from r²SCAN's energies, in HSE06's gap of 3.3 eV, has (+1/0) shallow, under 0.01 eV from the conduction-band bottom by a hydrogen-like model.", "At a charge of +1, it has 6 O at 1.89 to 2.20 Å, where Ti had 6 O at 1.78 to 2.33 Å. At a charge of 0, with one unpaired electron and 72% of the atoms' spin on one Nb, it has 6 O at 1.91 to 2.17 Å, where Ti had 6 O at 1.78 to 2.33 Å.", "The defect's own relaxation in DD-RSH-CAM gained 0.02 eV at +1 and 0.20 eV at 0.", "At a charge of 0 the defect can capture a hole from the valence-band top, which frees 3.87 eV. The atoms then move, by 1.1 amu^½ Å in mass-weighted distance, and give 1.03 eV to phonons, so the emission peaks at 2.84 eV. Of that relaxation, 0.42 eV is the correction for the cell's size, mostly for the ions' polarisation beyond it. The motion and its forces are only those within the cell. By the forces that set off that motion, the phonons' mean energy is 87 meV, and so the Huang–Rhys factor is 12. That makes the band 0.71 eV wide at half its height in the cold, and 0.73 eV at 300 K. The two states' parabolas cross 2.0 eV up, which is the classical barrier to capture without light. Any error in DD-RSH-CAM's gap passes into these energies. Stiff modes rule the phonons' mean energy, so the Huang–Rhys factor is a lower bound. This hybrid's light wasn't checked against measurement.", "Where Nb has a partly filled d or f shell, its levels are less sure, since its starting structures and spins are r²SCAN's, and a hybrid too can misplace such a shell. At a charge of −1 the extra electrons spread widely from each of the search's usual starting structures that settled in PBEsol, whose conduction band lies too low. So four distorted starting structures were relaxed again at a k-point where that band lies 0.15 eV higher. None gave a settled structure with those electrons localised in the gap. A DX centre isn't ruled out.", "Another form of this crystal is 2 meV per atom lower, so this one may be unstable to a distortion that this supercell can't hold."]}, "run_times": {"this_property": ["Our DFT code, r²SCAN DFPT permittivity and Born charges with their ground state (5 atoms, 250 k-points, further k-points of its own for the field's response): 17 s on 4 vCPUs (Intel Xeon).", "Our DFT code, RPA@r²SCAN dielectric matrix at one q-point with its ground state (5 atoms, 8 k-points, 582 empty bands, 150 eV screening cutoff): 5 s on 4 vCPUs (AMD EPYC).", "Our DFT code, DD-RSH-CAM single point (5 atoms, 128 k-points): 12 s on 16 vCPUs (AMD EPYC).", "Our DFT code, r²SCAN single point (5 atoms, 128 k-points): 5 s on 4 vCPUs (AMD EPYC).", "Our DFT code, HSE06 single point (5 atoms, 128 k-points): 11 s on 16 vCPUs (AMD EPYC).", "Our DFT code, r²SCAN single point with band energies (5 atoms, 250 k-points, bands at 4 k-points): 5 s on 4 vCPUs (AMD EPYC).", "Our DFT code, r²SCAN DFPT Γ-point phonons, permittivity and Born charges with their ground state (5 atoms, 250 k-points, further k-points of its own for the field's response): 31 s on 4 vCPUs (Intel Xeon).", "pydefect, finite-size charge corrections, 15 runs: 2 to 4 s each on 4 vCPUs (AMD EPYC), summing to 40 s.", "Its runs, timed or not, include those on the perfect crystal, and the semilocal search for the defect's structures."]}}